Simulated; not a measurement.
{"formula": "C3H4BN2Cl3", "space_group": "P-1", "property": "point defect", "of": {"defect": "O on Cl's site", "site": ["Cl", "2i", 0.2551, 0.251, 0.9363]}, "method": {"name": "r²SCAN+rVV10 supercell at one k-point, searched from several starting structures in PBEsol, relaxed in VASP, given its energies by single points in our DFT code, corrected for its size, and set against HSE06's band edges", "program": "VASP 6.6.1 for the supercells' structures, with our DFT code for their energies, our DFT code for the band edges and the permittivity, and pydefect 0.10.1 for the correction", "known_error": "Twenty-four acceptors' levels were 0.26 eV from measured ones on average, and mostly too deep; formation energies were 0.5 eV off for Schottky and Frenkel pairs, nearly all in halides, and a like calculation of neutral oxygen vacancies was 0.8 eV off. All those tests but the oxygen vacancies' had VASP's energies for the supercells, and not our DFT code's. The cells weren't relaxed again in our DFT code, which would usually change the energies only slightly. A capture's relaxation and emission peak are more sensitive to that."}, "notes": ["The remaining notes are on the crystal's structure and ground state.", "In a crystal of molecules, the gap in r²SCAN+rVV10 was typically 35 to 45% narrower than by G₀W₀ in our tests."], "caution": "Some of these results are doubtful; see the notes after them.", "structure": {"cell": {"a": 5.986, "b": 7.166, "c": 8.467, "alpha": 84.48, "beta": 80.77, "gamma": 71.25}, "sites": [["C", "2i", 0.0252, 0.1388, 0.3188], ["C", "2i", 0.0538, 0.6624, 0.6693], ["C", "2i", 0.3006, 0.74, 0.7969], ["H", "2i", 0.0198, 0.4324, 0.382], ["H", "2i", 0.1263, 0.0414, 0.7898], ["H", "2i", 0.1768, 0.0269, 0.3588], ["H", "2i", 0.4476, 0.7313, 0.8589], ["B", "2i", 0.402, 0.3688, 0.7608], ["N", "2i", 0.1318, 0.9051, 0.7619], ["N", "2i", 0.2573, 0.5884, 0.7419], ["Cl", "2i", 0.2551, 0.251, 0.9363], ["Cl", "2i", 0.2942, 0.6513, 0.2042], ["Cl", "2i", 0.4097, 0.2437, 0.5769]], "relaxed_in": "r²SCAN+rVV10", "starting_structure": "a measured one from the Crystallography Open Database"}, "values": {"host_band_gap_eV": 5.69, "stable_charges": [1, 0, -1], "transition_levels": [{"charges": "+1/0", "above_valence_band_eV": 0.68, "below_conduction_band_eV": 5.01}, {"charges": "0/-1", "above_valence_band_eV": 1.3, "below_conduction_band_eV": 4.39}], "formation_energy_with_fermi_level_at_valence_band_top_eV": {"+1": 2.2, "0": 2.88, "-1": 4.17}, "formation_energy_with_fermi_level_in_mid_gap_eV": 1.33, "growth_for_these_energies": {"chemical_potentials_from_elements_at_0_K_eV": {"O": -2.42, "Cl": -0.71}, "in_equilibrium_with": ["the phases into which the crystal would decompose, in its place", "solid BN from the Materials Project", "solid NH₄Cl from the Materials Project", "solid BNH₃Cl₃ (structure by analogy)", "solid B₂O₃ from the Materials Project"]}, "unpaired_electrons": {"+1": 0, "0": 1, "-1": 0}, "capture_of_a_carrier": {"charge_before": 0, "captures": "electron", "zero_phonon_line_eV": 4.39, "relaxation_energy_eV": null, "mean_phonon_energy_meV": null, "huang_rhys_factor": null, "classical_barrier_to_nonradiative_capture_eV": null, "emission_peak_if_radiative_eV": null, "emission_width_at_300_K_eV": null}}, "ground_state": {"method": "r²SCAN+rVV10", "program": "our DFT code", "energy_above_hull_meV_per_atom": 143, "magnetic_order": "none"}, "notes_on_the_results": {"notes": ["Charges from +1 to −1 were calculated, in a supercell of 78 atoms whose images lie 10.6 Å apart. There, at one mean-value k-point, away from Γ, VASP relaxed 13 defect structures with PBEsol, and then, with r²SCAN+rVV10, the best at each charge that the defect held. A relaxation stops, often at its first step in the second functional, once it is predicted to gain under 4 meV more in the first or 8 meV in the second, and that gain is counted. One that runs out of steps may have up to 50 meV left. The size correction (after Kumagai and Oba) uses a static permittivity of 3.2 to 4.1 by axis. Of the two sites on which it settled, it is on the one that is lowest at a charge of −1, by 0.63 eV in PBEsol. Its other charges were started only there, and on another site its levels may differ.", "Aligned by the mean electrostatic potential, HSE06's valence-band top lies 0.47 eV below r²SCAN+rVV10's, and its conduction-band bottom 0.45 eV above r²SCAN+rVV10's, whose gap is 4.78 eV with the supercell's settings. Unless it is said below, a deep level stays put while those edges move, so its depth changes by that edge's shift.", "The formation energies and levels are from single points in our DFT code with r²SCAN+rVV10, at the same k-point, on the structures that VASP relaxed: the perfect cell's and the defect's at charges of +1, 0 and −1. The elements' energies are our DFT code's too, as the chemical potentials are. The structures, the spins, the orbitals that decide which states count and the relaxation that follows a capture are VASP's. So are r²SCAN's own gap and band edges above, and the energy by which the perfect crystal traps a carrier, which therefore compares only roughly with the energies here.", "At a charge of −1, it has 1 H at 1.01 Å and 1 B at 1.37 Å, where Cl had 1 B at 1.87 Å, and lies 0.7 Å off the site, and one H atom has moved 1.0 Å towards the defect's site. At a charge of 0, with one unpaired electron and 74% of the atoms' spin on one O, it has 1 B at 1.39 Å, where Cl had 1 B at 1.87 Å, and lies 0.7 Å off the site. At a charge of +1, it has 1 B at 1.34 Å, where Cl had 1 B at 1.87 Å, and lies 2.5 Å off the site, and one Cl atom has moved 1.2 Å off its site.", "By these energies the crystal can't form from Cl₂, H₂ and N₂ at 1000 K and 1 bar (−1.20 eV for Cl, −0.71 eV for H and −1.03 eV for N), so, of the growths that its competing phases allow, the one that needs the least of those gases is taken, whether or not it is the best. These energies put the crystal 141 meV per atom above its competing phases of other formulas, so it is taken as level with them, which narrows the chemical potentials' range or fixes them.", "At a charge of 0 the defect can capture an electron from the conduction-band bottom, which frees 4.39 eV. The energy that the atoms then give to phonons is too sensitive to the small forces that were left on the initial structure, so it isn't given, and nor is what follows from it. Any error in HSE06's gap passes into these energies. The electron is taken from its band's edge, though by this method it first traps itself in this crystal, by 0.63 eV, which would lower the zero-phonon line by as much.", "It didn't settle on every site, so a lower one may have been missed.", "With the Fermi level less than 1.52 eV below the conduction-band bottom its energy is below zero, so it would form until it had pushed the Fermi level back. No growth is in equilibrium with so unstable a crystal. Its own atoms' chemical potentials are on average 0.14 eV higher than those that are used, and one element's may be many times that, which would shift the formation energies, but not the levels.", "At a charge of +1 it has moved so far that it is really an interstitial beside a vacancy. Only the nearest neighbours are listed, so longer bonds may be left out. HSE06 often makes so wide a gap too narrow, by a few tenths of an eV or, in the widest, by over 2 eV, so levels may lie further from one edge or both than is given, and one just inside the true gap may be missed. The edges' error also passes into the formation energies of charged states, and of those with a shallow or localised carrier."]}, "run_times": {"this_property": ["Our DFT code, r²SCAN single point (26 atoms, 32 k-points): 13 s on 4 vCPUs (AMD EPYC).", "Our DFT code, r²SCAN single point (26 atoms, 140 k-points): 17 s on 16 vCPUs (AMD EPYC).", "Our DFT code, r²SCAN single point with band energies, 4 runs (26 atoms): from 7 s (32 k-points, bands at 31 k-points) to 13 s (32 k-points, bands at 131 k-points) on 16 vCPUs, summing to 38 s.", "Our DFT code, HSE06 single point with band energies (26 atoms, 18 k-points, bands at 2 k-points): 1.8 min on 16 vCPUs (Intel Xeon).", "Our DFT code, r²SCAN DFPT Γ-point phonons, permittivity and Born charges with their ground state (26 atoms, 32 k-points, further k-points of its own for the field's response): 63 s on 16 vCPUs (Intel Xeon).", "pydefect, finite-size charge corrections, 14 runs: 1 to 3 s each on 4 vCPUs (AMD EPYC), summing to 28 s.", "Our DFT code, r²SCAN+rVV10 single point, 4 runs (78 atoms, 1 k-point): from 29 s to 80 s (spin-polarised) on 4 vCPUs (Intel Xeon), summing to 3.0 min.", "Our DFT code, r²SCAN+rVV10 single point with band energies (26 atoms, 60 k-points, bands at 4 k-points): 27 s on 4 vCPUs (Intel Xeon).", "Its runs, timed or not, include those on the perfect crystal, and any on an element, but not those behind its hull of competing phases."]}}